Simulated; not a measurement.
{"formula": "Sr3RhSb2", "space_group": "Pnma", "property": "plasma frequency and Fermi velocity", "method": {"name": "r²SCAN+rVV10", "program": "The DFT code and BoltzTraP2 26.3.1", "known_error": "In our tests on 28 metals, its plasma frequencies missed the measured ones by 13% in the median and were mostly too high, most of all in the magnets Fe and FeSn, at 1.7 and 2.6 times the measured."}, "notes": ["BoltzTraP2 interpolated the bands from 369 irreducible k-points. The sums over the Fermi surface are at 300 K, without spin–orbit coupling. The plasma frequency is Drude's, unscreened. All electrons are taken to have one mean free path λ, which isn't calculated. Correlations that make electrons heavier are left out."], "caution": "Some of these results are doubtful; see the notes after them.", "structure": {"cell": {"a": 12.836, "b": 4.524, "c": 12.882}, "sites": [["Sr", "4c", 0.0571, 0.25, 0.1237], ["Sr", "4c", 0.2224, 0.25, 0.7936], ["Sr", "4c", 0.3859, 0.25, 0.048], ["Rh", "4c", 0.1272, 0.25, 0.364], ["Sb", "4c", 0.3002, 0.25, 0.4859], ["Sb", "4c", 0.4801, 0.25, 0.8093]], "relaxed_in": "r²SCAN+rVV10", "starting_structure": "a calculated one from the Alexandria database"}, "values": {"plasma_frequency_eV": 1.65, "rms_fermi_velocity_1e5_m_per_s": 2.78, "resistivity_times_mean_free_path_1e-16_ohm_m2": 54.6, "lowest_plasma_frequency_eV": 0.4, "highest_plasma_frequency_eV": 2.74, "resistivity_times_mean_free_path_along_best_axis_1e-16_ohm_m2": 20.7, "resistivity_times_mean_free_path_along_worst_axis_1e-16_ohm_m2": 524}, "ground_state": {"method": "r²SCAN+rVV10", "program": "dft", "energy_above_hull_meV_per_atom": 54, "magnetic_order": "none"}, "notes_on_the_results": {"notes": ["The plasma frequency is 2.74 eV along b, 0.67 along a and 0.40 along c, with a root mean square of 1.65. On their own k-mesh, these sums have 0.42 states per eV and atom at the Fermi level.", "The resistivity times λ is 20.7 × 10⁻¹⁶ Ω m² along b, 216 along a and 524 along c, with a harmonic mean of 54.6.", "Its free electrons move almost only along one direction. Such a metal often opens a gap by a Peierls distortion, which needs a larger cell or less symmetry than the relaxation allows."]}, "run_times": {"this_property": ["r²SCAN+rVV10 single point with band energies, 7 runs (24 atoms, 81 k-points): from 18 s (bands at 28 k-points) to 2.8 min (bands at 320 k-points) on 16 vCPUs, summing to 9.0 min.", "BoltzTraP2, band interpolation and Boltzmann transport, 4 runs (24 atoms): from 2 s (8 bands, 28 irreducible k-points) to 2 s (9 bands, 369 irreducible k-points) on 4 vCPUs (AMD EPYC), summing to 8 s.", "Together these used 2.4 vCPU-hours."]}}